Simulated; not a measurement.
{"material": "amorphous Ti₅₁Bi₄₉ oxide", "nominal_atomic_percent": {"Bi": 17.79, "O": 63.7, "Ti": 18.51}, "how_its_cells_were_made": "The learned potential PET-MAD-S 1.6 cooled 6 melts of about 101 atoms (starting temperature 3500 to 3800 K) at 77 to 83 K/ps, with its pressure corrected to DFT's, to 45% of their starting temperature, and then to 300 K in a few ps. VASP, in r²SCAN+rVV10 without spin, then relaxed each glass's atoms and volume at 0 K. Springs kept the hot anions from pairing. So fast a quench leaves more disorder than a real glass has, and the composition may really crystallise or unmix.", "cell": "Number 5 of 6. One cell's values scatter about the glass's.", "atoms_in_the_cell": {"Bi": 18, "O": 65, "Ti": 19}, "structure": {"method": "A learned potential's quench, last relaxed in r²SCAN+rVV10 by our DFT code.", "cubic_cell_side_angstrom": 11.197, "positions_angstrom": {"Bi": [[3.94, 3.95, 10.29], [2.89, 0.36, 5.0], [8.69, 6.51, 5.95], [8.58, 9.53, 2.71], [0.66, 8.28, 5.84], [5.9, 7.5, 0.62], [5.54, 0.08, 2.04], [2.08, 2.61, 7.34], [9.01, 1.67, 2.32], [6.36, 10.47, 5.65], [8.06, 4.67, 9.62], [8.77, 0.39, 10.36], [7.02, 2.95, 4.77], [10.99, 3.79, 0.08], [10.77, 7.8, 10.47], [2.35, 2.36, 1.93], [6.89, 8.34, 8.44], [11.14, 3.84, 4.5]], "O": [[0.6, 1.87, 5.04], [0.74, 1.84, 8.72], [1.99, 10.72, 9.72], [9.89, 8.16, 1.54], [5.53, 1.14, 6.26], [4.71, 6.25, 5.7], [8.88, 8.17, 7.51], [7.92, 6.36, 0.04], [0.19, 6.19, 6.33], [7.32, 0.66, 3.27], [7.02, 9.87, 10.17], [2.78, 5.99, 10.46], [10.03, 10.16, 9.14], [9.15, 2.77, 4.34], [0.27, 6.09, 0.64], [2.44, 0.12, 7.05], [9.05, 10.83, 1.12], [1.14, 10.41, 4.78], [6.43, 1.36, 9.06], [3.78, 7.32, 1.43], [2.66, 4.59, 1.58], [8.82, 3.95, 0.43], [2.52, 7.85, 4.82], [2.95, 8.44, 7.34], [10.61, 7.62, 4.18], [7.04, 5.16, 4.91], [6.86, 6.67, 2.35], [4.39, 10.54, 0.14], [4.78, 10.53, 8.56], [9.55, 5.55, 2.63], [5.76, 4.03, 8.68], [4.45, 6.35, 8.37], [4.86, 8.04, 3.92], [9.8, 0.79, 6.8], [10.6, 3.82, 6.86], [3.85, 2.21, 8.54], [6.98, 3.87, 2.36], [5.73, 8.62, 6.69], [4.21, 10.0, 5.31], [6.54, 0.9, 0.41], [7.17, 6.08, 7.54], [1.27, 8.61, 0.25], [1.54, 7.09, 2.6], [10.02, 5.52, 9.15], [7.63, 2.94, 6.89], [1.96, 2.64, 11.0], [4.85, 3.78, 6.3], [3.35, 8.62, 9.86], [6.52, 9.36, 1.88], [7.46, 7.76, 4.79], [4.48, 3.01, 3.6], [0.19, 3.15, 2.13], [9.19, 2.76, 9.1], [4.41, 2.7, 0.95], [10.03, 0.19, 3.5], [10.03, 9.79, 5.76], [0.96, 7.12, 8.79], [2.25, 4.23, 4.84], [1.79, 4.53, 8.33], [1.77, 0.3, 0.87], [10.65, 1.44, 11.08], [4.7, 5.45, 3.27], [2.98, 9.73, 2.34], [7.54, 10.41, 7.54], [5.41, 5.14, 0.47]], "Ti": [[4.1, 8.08, 5.83], [1.08, 1.08, 10.34], [9.37, 2.53, 7.36], [5.57, 2.25, 7.79], [3.17, 8.12, 3.01], [10.81, 0.25, 5.09], [6.15, 6.64, 4.1], [2.55, 9.93, 0.38], [10.81, 6.97, 2.51], [2.87, 7.18, 9.01], [5.49, 5.31, 7.31], [8.09, 5.27, 1.6], [0.26, 5.43, 7.95], [2.22, 6.2, 1.03], [3.09, 10.11, 8.34], [3.97, 4.41, 4.71], [5.17, 4.09, 2.0], [5.73, 11.13, 10.14], [9.34, 10.11, 7.45]]}}, "density": {"method": "The volume that VASP's r²SCAN+rVV10 gave after the learned potential's quench.", "known_error": "It was 4% from the measured density (root mean square) in 45 oxide glasses and dense films.", "g_per_cm3": 6.76}, "thermal_conductivity": {"method": "Calculated by the harmonic theory of Allen and Feldman, in r²SCAN+rVV10 without spin, by our plane-wave PAW DFT code. That relaxed the cell's atoms again at its volume, to 0.003 eV/Å, and found its force constants by perturbation theory, at 500 eV and Γ. They were interpolated to 4×4×4 wavevectors, with the long-ranged forces of the Born charges. A mode's diffusivity sums its couplings to the others by the heat flux, and we gave that sum's delta function a Gaussian's standard deviation of 0.99 meV, which is four spacings of the lower half of the modes. The modes have Bose–Einstein statistics, and the structure is frozen at every temperature. Anharmonicity, the long free paths of sound waves, any electrons' heat and a film's interfaces are left out.", "known_error": "It usually reads low, and it failed its check on films. For about 55 bulk oxide glasses at room temperature, it gave a median 0.8 of the measured value, and 0.65 to 1.1 for eight in ten. About a quarter of those were measured as diffusivities, which we multiplied by our own heat capacities. For 19 oxide and nitride films the median was 0.8 too, but that range was 0.5 to 1.6, and it predicted the changes between one laboratory's films no better than assuming none. In–Zn and In–Ga–Zn oxides read 0.45 to 0.75, and no oxide of Hf or Zr could be checked. Other temperatures are nearly unchecked, and the cold values can be much lower still, as Si₃N₄'s was at 100 K.", "at_300_k_w_per_m_k": 0.757, "along_x_y_and_z_at_300_k_w_per_m_k": [0.741, 0.765, 0.766], "by_temperature_w_per_m_k": {"100 K": 0.359, "150 K": 0.511, "200 K": 0.622, "250 K": 0.701, "300 K": 0.757, "400 K": 0.827, "500 K": 0.866, "600 K": 0.889}}, "dielectric_response": {"method": "Perturbation theory in r²SCAN+rVV10 by our DFT code, on a shifted 2×2×2 mesh, with the ions' part from the harmonic modes at Γ. One soft mode can dominate that part in a cell.", "known_error": "These weren't themselves checked against measurements. In 356 oxide cells both constants were a median 2% above those of a method in VASP, whose static constant erred by about 25% against measured oxides. That one was 1.6 to 1.8 times too high for five of nine films with much La or Zr, and only 0.4 to 0.6 of the four highest measured constants, those of Nb₂O₅, SrTa₂O₆, LaLuO₃ and a bismuth borate.", "electronic_dielectric_constant": 5.53, "static_dielectric_constant": 35.4, "mean_born_charges_e": {"Bi": 4.51, "O": -2.7, "Ti": 4.96}}, "run_times": ["r²SCAN+rVV10 relaxation, perturbation theory with a field and Allen–Feldman sums in our DFT code (102 atoms): 669 s on 16 vCPUs (AMD EPYC)."]}